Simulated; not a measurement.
{"formula": "Ag3ThBr2Cl6", "space_group": "C2/m", "property": "Bader charges", "method": {"name": "r²SCAN+rVV10, with Bader's analysis of the density", "program": "our DFT code", "known_error": "In our tests on over 100 crystals, our DFT code's and VASP's mean charges of an element differed by 0.01 e in the median, and by about 0.3 e at most, in perchlorates, where our DFT code's match a calculation with all the electrons."}, "notes": ["Sites are numbered by element in the order of the structure's list, and are given only where an element's atoms differ by 0.05 e or more.", "A Bader charge is not an oxidation state: in a salt it's usually smaller, and in an alloy it also counts how the atoms share the space.", "Our own script averages the atoms' charges, and gives any maximum of the density on a bond between two like atoms of a non-metal or metalloid to those atoms.", "Electrons between the atoms, as in an electride, count as an atom's unless the density has a maximum there.", "The values leave out spin–orbit coupling."], "caution": "The crystal's structure or ground state is in some doubt; see the notes after the results.", "values": {"mean_charges_e": {"Ag": 0.66, "Th": 2.61, "Br": -0.4, "Cl": -0.63}, "charges_of_unlike_sites_e": {"Ag1": 0.7, "Ag2": 0.64}, "mean_basin_volumes_Å3": {"Ag": 18.5, "Th": 19.9, "Br": 32.8, "Cl": 29.3}}, "structure": {"cell": {"a": 13.405, "b": 7.758, "c": 6.116, "beta": 93.64}, "sites": [["Ag", "2a", 0, 0, 0], ["Ag", "4f", 0.25, 0.25, 0.5], ["Th", "2d", 0, 0.5, 0.5], ["Br", "4i", 0.1685, 0, 0.2477], ["Cl", "4i", 0.3465, 0, 0.7618], ["Cl", "8j", 0.0873, 0.2484, 0.752]], "relaxed_in": "r²SCAN+rVV10", "starting_structure": "a calculated one from the Alexandria database"}, "ground_state": {"method": "r²SCAN+rVV10", "program": "our DFT code", "energy_above_hull_meV_per_atom": 66, "magnetic_order": "none", "kind_of_order_is_decided_in_this_method": false}, "notes_on_the_results": {"notes": ["The remaining notes are on the crystal's structure and ground state.", "The magnetic order is undecided, since the lowest states are too close to rank with confidence.", "The ground state's Fermi level lies about 0.3 eV below a gap of about 2.8 eV, with 1 hole between them for every 12 atoms.", "By the formula's charges, there are holes on its Ag or its anions, which r²SCAN+rVV10 may spread too far. So the real crystal may have moments or a gap, as most other salts with such holes do in our calculations."]}, "run_times": {"this_property": ["Our DFT code, r²SCAN+rVV10 single point with Bader charges (12 atoms, 288 k-points): 33 s on 16 vCPUs (Intel Xeon)."]}}